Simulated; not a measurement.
{"formula": "Ba2AgSn3", "space_group": "Fmmm", "property": "Mössbauer parameters", "of": {"nucleus": "119Sn"}, "method": {"name": "r²SCAN", "program": "dft", "known_error": "In our tests its isomer shifts missed 27 measured ones by 0.12 mm/s on average, and its splittings were typically a quarter off, and too large for tin(II)."}, "notes": ["The parameters are for atoms at rest. Velocities are for the γ ray of 23.87 keV. The splitting has the sign of eQVzz, for the excited level's tabulated quadrupole moment Q of −132 mb (Stone, IAEA, INDC(NDS)-0833, 2021). A site's number counts its element's sites in the structure's order.", "The isomer shift is against CaSnO₃ or SnO₂, from the density at the nucleus by a straight line that is fitted to the measured shifts of 27 sites. How well it ranks similar crystals hasn't been tested.", "Spin–orbit coupling is left out, which can move the gradients at and beside Sn. In our tests it moved some heavy elements' by next to nothing, and Bi's in Bi₂Se₃ by over half.", "Where the asymmetry is near 1, the signs and Vzz's axis say little."], "values": {"sites": {"Sn1": {"isomer_shift_mm_per_s": 1.93, "quadrupole_splitting_mm_per_s": 1.18, "Vzz_1e21_V_per_m2": 12.4, "asymmetry": 0.99}, "Sn2": {"isomer_shift_mm_per_s": 1.95, "quadrupole_splitting_mm_per_s": -0.96, "Vzz_1e21_V_per_m2": 10.8, "asymmetry": 0.71, "Vzz_axis": "at 85° to its shortest bond (to Ag)"}}, "mean_isomer_shift_mm_per_s": 1.94}, "structure": {"cell": {"a": 9.663, "b": 10.158, "c": 16.687}, "sites": [["Ba", "8f", 0.25, 0.25, 0.25], ["Ba", "8h", 0, 0.2444, 0], ["Ag", "8i", 0, 0, 0.3332], ["Sn", "8i", 0, 0, 0.1695], ["Sn", "16n", 0.2438, 0, 0.4152]], "relaxed_in": "r²SCAN", "starting_structure": "a calculated one from the Open Quantum Materials Database"}, "ground_state": {"method": "r²SCAN", "program": "dft", "energy_above_hull_meV_per_atom": 0, "magnetic_order": "none"}, "notes_on_the_results": {"notes": ["At Sn1 the asymmetry is so near 1 that the quadrupole splitting and Vzz have no sign.", "By Löwdin's projections, Sn1's valence shell holds 1.38 s and 3.01 p electrons, of which the p orbital along the axis of Vzz holds 1.17 electrons, and the two across it 0.92 each on average; Sn2's valence shell holds 1.38 s and 2.97 p electrons, of which the p orbital along the axis of Vzz holds 0.83 electrons, and the two across it 1.07 each on average. These counts move charge from anions to cations, so they compare only between sites with like neighbours, and to about 0.03 electron. In our tests such counts followed large changes of a gradient, but not always those of about 10%. In a few test crystals an s electron was worth about +3.6 mm/s of shift, and a p electron −0.4."]}, "run_times": {"this_property": ["r²SCAN single point with electric field gradients (12 atoms, 512 k-points): 18 s on 16 vCPUs (AMD EPYC).", "r²SCAN single point with electric field gradients (12 atoms, 200 k-points): 29 s on 4 vCPUs (AMD EPYC).", "r²SCAN single point (12 atoms, 200 k-points): 57 s on 4 vCPUs (AMD EPYC).", "Together these used 11 vCPU-minutes."]}}